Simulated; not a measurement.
{"formula": "YCuSnTe3", "space_group": "Cmcm", "property": "band gap under pressure", "method": {"name": "r²SCAN+rVV10, from cells of slightly less and more volume with the shape and atoms relaxed, at 0 K", "program": "dft", "known_error": "In our tests of r²SCAN on nine mostly stiff crystals without moments, the gap's dE/d ln V was on average 1.0 eV from the measured one and its dE/dP 7 meV per GPa, though a soft crystal's error per GPa can be many times that."}, "notes": ["The slopes leave out spin–orbit coupling, which can change them.", "The remaining notes are on the crystal's structure and ground state.", "r²SCAN+rVV10 puts Cu's and Ag's filled d levels too high, so such a compound's gap is typically 0.6 to 1.1 eV too narrow, and can close.", "With spin–orbit coupling a gap in r²SCAN+rVV10 is usually too narrow, so it needn't be nearer the real one than the gap without."], "caution": "Some of these results are doubtful; see the notes after them.", "values": {"gap_slope_with_pressure_meV_per_GPa": null, "gap_slope_with_log_volume_eV": null, "least_direct_gap_slope_with_log_volume_eV": -0.23, "hydrostatic_bulk_modulus_GPa": 45.8}, "structure": {"cell": {"a": 4.231, "b": 14.328, "c": 11.134}, "sites": [["Y", "4a", 0, 0, 0], ["Cu", "4c", 0, 0.4721, 0.25], ["Sn", "4c", 0, 0.7654, 0.25], ["Te", "4c", 0, 0.0857, 0.25], ["Te", "8f", 0, 0.3547, 0.0683]], "relaxed_in": "r²SCAN+rVV10", "starting_structure": "a calculated one from the Open Quantum Materials Database"}, "ground_state": {"method": "r²SCAN+rVV10", "program": "dft", "energy_above_hull_meV_per_atom": 49, "band_gap_eV": 0.54, "band_gap_with_spin_orbit_eV": 0.42, "magnetic_order": "none"}, "notes_on_the_results": {"notes": ["With 2% less and more volume (steps of 0.02 in ln V), and the shape and atoms relaxed, the pressure changes by +0.96 and −0.87 GPa, which is a bulk modulus of 45.8 GPa. Each 1% of volume changes a by 0.27%, b by 0.34% and c by 0.40%.", "The r²SCAN+rVV10 gap changes by −26 meV when squeezed and by +11 meV when stretched. Those make no single slope, as the top of the valence bands moves to another k-point when squeezed. The squeezed side alone gives a dE/d ln V of 1.29 eV and the stretched side 0.56, and neither counts as a result.", "The least direct gap changes by +2 meV when squeezed and by −7 meV when stretched, so its dE/d ln V is −0.23 eV and its dE/dP is 5.1 meV per GPa. The two sides differ, so that slope is rough.", "Its elastic constants didn't settle whether the structure is mechanically stable, and these results are for it with its symmetry kept.", "A slope of under 1 eV in the volume is within the method's error, so even its sign is unsure."]}, "run_times": {"this_property": ["r²SCAN+rVV10 relaxation in a fixed cell, 6 runs (12 atoms, 108 k-points): from 18 s (3 steps) to 46 s (5 steps) on 16 vCPUs (Intel Xeon), summing to 2.7 min.", "r²SCAN+rVV10 single point with band energies, 3 runs (12 atoms, 80 k-points): from 16 s (bands at 56 k-points) to 34 s (bands at 55 k-points) on 16 vCPUs (Intel Xeon), summing to 70 s.", "Together these used 62 vCPU-minutes."]}}